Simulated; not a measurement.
{"formula": "C11H13Cl2N3O8", "space_group": "P2_1", "property": "refractive index and optical absorption", "method": {"name": "r²SCAN+rVV10 by independent particles, moved to HSE06's gap, without excitons, local fields, phonons or spin–orbit coupling", "program": "dft", "known_error": "In our tests on three crystals of molecules or rare-gas atoms the refractive index was 6 to 9% too high, partly because their relaxed cells are denser than the measured ones."}, "notes": ["Local fields, which are strong in a molecule or a molecular ion, would lower the index most along its bonds, and can halve the birefringence, though they hardly changed a carbonate's.", "The onsets rest on HSE06's gap, which is too narrow in such crystals, and leave out excitons, which lower a real edge and so take back much of that error, or reverse it. In our two tests, that gap lay 0.3 and 0.4 eV above the measured edge of absorption.", "Coordinates of k are in the reciprocal axes of the conventional cell.", "The remaining notes are on the crystal's structure and ground state.", "In a crystal of molecules, the gap in r²SCAN+rVV10 was typically 35 to 45% narrower than by G₀W₀ in our tests."], "structure": {"cell": {"a": 5.939, "b": 13.699, "c": 9.391, "beta": 105.31}, "sites": [["C", "2a", 0.0138, 0, 0.2945], ["C", "2a", 0.038, 0.2629, 0.9569], ["C", "2a", 0.0179, 0.7803, 0.7628], ["C", "2a", 0.1407, 0.4517, 0.5046], ["C", "2a", 0.1529, 0.3352, 0.1972], ["C", "2a", 0.1557, 0.4532, 0.6568], ["C", "2a", 0.1795, 0.3258, 0.0545], ["C", "2a", 0.1601, 0.7199, 0.8658], ["C", "2a", 0.2001, 0.0478, 0.394], ["C", "2a", 0.2059, 0.0473, 0.54], ["C", "2a", 0.3108, 0.4054, 0.3005], ["H", "2a", 0.0046, 1.0002, 0.1776], ["H", "2a", 0.0541, 0.2497, 0.8467], ["H", "2a", 0.0392, 0.7824, 0.6519], ["H", "2a", 0.0485, 0.0054, 0.6978], ["H", "2a", 0.2323, 0.6662, 0.0756], ["H", "2a", 0.2786, 0.4788, 0.2538], ["H", "2a", 0.3134, 0.3661, 0.0205], ["H", "2a", 0.302, 0.4168, 0.7312], ["H", "2a", 0.2989, 0.6762, 0.8435], ["H", "2a", 0.3343, 0.0853, 0.3574], ["H", "2a", 0.3378, 0.0836, 0.6249], ["H", "2a", 0.4261, 0.3688, 0.5266], ["H", "2a", 0.4908, 0.3881, 0.3016], ["O", "2a", 0.009, 0.7362, 0.4039], ["O", "2a", 0.1109, 0.0396, 0.8926], ["O", "2a", 0.289, 0.641, 0.3279], ["O", "2a", 0.3309, 0.8121, 0.3447], ["O", "2a", 0.3667, 0.0935, 0.1159], ["O", "2a", 0.3768, 0.9284, 0.0414], ["O", "2a", 0.3888, 0.7178, 0.5635], ["O", "2a", 0.4834, 0.5538, 0.0868], ["N", "2a", 0.0397, -0.0009, 0.5877], ["N", "2a", 0.1288, 0.7129, 1.0017], ["N", "2a", 0.2966, 0.4039, 0.4511], ["Cl", "2a", 0.2543, 0.7264, 0.4112], ["Cl", "2a", 0.3444, 0.0285, 0.9921]], "relaxed_in": "r²SCAN+rVV10", "starting_structure": "a measured one from the Crystallography Open Database"}, "values": {"refractive_index_at_long_wavelengths": 1.7, "electronic_permittivity": 2.9, "refractive_index_at_589_nm": 1.74, "refractive_index_at_589_nm_by_polarisation": {"along b": 1.66, "at 38° from a": 1.73, "at 22° from c": 1.82}, "birefringence_at_long_wavelengths": 0.142, "birefringence_at_589_nm": 0.157, "abbe_number": 26, "onset_of_direct_absorption_at_1_per_μm_eV": 3.76, "onset_above_band_gap_eV": 0.12, "onset_of_direct_absorption_at_10_per_μm_eV": 4.27, "direct_absorption_at_589_nm_per_μm": 0, "efficiency_of_an_ideal_solar_cell_0.5_μm_thick_by_direct_absorption_percent": 0.3}, "ground_state": {"method": "r²SCAN+rVV10", "program": "dft", "energy_above_hull_meV_per_atom": 630, "magnetic_order": "none"}, "notes_on_the_results": {"notes": ["Every transition is moved up by 0.82 eV, which makes the least direct gap 3.73 eV, as in HSE06. The band gap in HSE06 is 3.65 eV, and without phonons nothing is absorbed between the two.", "The transition across r²SCAN+rVV10's least direct gap, at the zone-boundary point k = (0, 0, 0.5), is weak: its Kane energy 2|p|²/m is 0.04 eV, as a mean over polarisations. That is summed over the 2 transitions within about 0.03 eV of the lowest. The first transition at that point whose mean Kane energy is 1 eV or more lies 0.57 eV higher.", "Some polarisation reaches 1 per μm at 3.74 eV, and each has done so by 4.21 eV. But they don't all reach it at once until 4.61 eV.", "Up to 11 eV, the mean ε₂, smoothed by 0.1 eV, has 6 peaks, of which the lowest in energy and the most prominent are 1.2 at 4.4 eV, 3.5 at 5.6 eV, 2.2 at 6.6 eV and 2.5 at 9.8 eV.", "The remaining notes are on the crystal's structure and ground state.", "Its volume ends 7% smaller than in the measured structure from which it began. The calculation leaves out thermal and zero-point expansion."]}, "run_times": {"this_property": ["HSE06 single point with band energies (74 atoms, 12 k-points, bands at 6 k-points): 50 s on 32 vCPUs (Intel Xeon).", "r²SCAN+rVV10 single point with independent-particle optics (74 atoms, 24 k-points, 12-point k-mesh for the optics, 312 bands, k·p interpolation between the k-points): 3.1 min on 16 vCPUs (Intel Xeon).", "r²SCAN+rVV10 single point with independent-particle optics (74 atoms, 24 k-points, 1 k-point for the optics, 104 empty bands): 72 s on 16 vCPUs (Intel Xeon).", "Together these used 95 vCPU-minutes."]}}